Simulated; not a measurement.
{"formula": "SrPb3Sn2Se6", "space_group": "C2/m", "property": "orbital make-up of the electronic states", "method": {"name": "r²SCAN+rVV10, with Löwdin's projections of the states", "program": "our DFT code", "known_error": "In our tests on 61 crystals, our DFT code and VASP agreed within 0.05 eV on a centre and 1 point on a share nine times in ten, but another choice of orbitals often changes a share by 10 to 60% of itself, and typically moves a centre by 0.1 eV, or by 0.3 for an early metal's d and 0.7 for a metal's p."}, "notes": ["Our DFT code projects the states on free atoms' orbitals, made orthogonal by Löwdin's method, and our own script averages over energy, so counts and shares are approximate.", "A shell's centre is the mean energy of the middle 80% of its filled states, over all its element's atoms, and its marks are the means around their 10% and 90% points. Its count includes its share of the bonds, so a formally empty shell has one too.", "Energies are from the valence-band top, and states are counted down to −17 eV. A shell may have gaps between its marks, so its centre is a mean and needn't be a level. Weight in a distant band can pull a mark far out, and the centre too.", "The shares of the highest filled and the lowest empty state are means over any states that are degenerate with them. Those within 0.3 eV can differ, since a flatter band nearby can outweigh that state.", "The rest of the states lies in shells that aren't named, such as most elements' outer s, or in no orbital, as between the atoms. Most metals' empty p shells aren't projected on, so their neighbours' counts and shares take in part of that weight.", "The empty d shell of Sr is projected on for the shares, and not for the counts.", "The d shell of Sr is wide enough to take in part of the neighbours' states, so its weight in the filled states can be too high.", "These states are calculated without spin–orbit coupling, which would split Pb 6p, Se 4p and Sn 5p, and could mix or swap the make-up of the band edges.", "The remaining notes are on the crystal's structure and ground state.", "The ground state's two gaps alone don't show whether spin–orbit coupling has inverted the bands.", "Without spin–orbit coupling, the gap in r²SCAN+rVV10 of a compound of Pb, Bi or Po can be far wider than the real one, as it is in PbTe and Bi₂Te₃.", "With spin–orbit coupling a gap in r²SCAN+rVV10 is usually too narrow, unless the bands are inverted, so it needn't be nearer the real one than the gap without."], "values": {"filled_shells": {"Pb 6s": {"electrons_per_atom": 1.9, "centre_eV": -7.79, "lower_mark_eV": -9.6, "upper_mark_eV": -1.9}, "Pb 6p": {"electrons_per_atom": 1.6, "centre_eV": null, "lower_mark_eV": null, "upper_mark_eV": -1.6}, "Sn 5s": {"electrons_per_atom": 1.9, "centre_eV": -5.88, "lower_mark_eV": -8.6, "upper_mark_eV": -0.7}, "Sn 5p": {"electrons_per_atom": 1.7, "centre_eV": null, "lower_mark_eV": null, "upper_mark_eV": -1.9}, "Se 4p": {"electrons_per_atom": 4.7, "centre_eV": -2.75, "lower_mark_eV": -5.5, "upper_mark_eV": -1.2}}, "shares_within_0.3_eV_of_the_valence_band_top_percent": {"Se 4p": 55, "Sn 5s": 20, "Pb 6s": 9, "Pb 6p": 6, "Sr 4d": 3, "Sn 5p": 3, "the rest": 3}, "shares_within_0.3_eV_of_the_conduction_band_bottom_percent": {"Pb 6p": 38, "Sn 5p": 33, "Se 4p": 8, "Sn 5s": 1, "Pb 6s": 1, "the rest": 19}, "shares_of_the_highest_filled_state_percent": {"Se 4p": 56, "Sn 5s": 22, "Pb 6s": 10, "Sr 4d": 3, "Pb 6p": 3, "Sn 5p": 2, "the rest": 3}, "shares_of_the_lowest_empty_state_percent": {"Pb 6p": 37, "Sn 5p": 33, "Se 4p": 8, "Pb 6s": 1, "Sn 5s": 1, "the rest": 21}}, "structure": {"cell": {"a": 18.848, "b": 4.319, "c": 8.65, "beta": 103.17}, "sites": [["Sr", "2a", 0, 0, 0], ["Pb", "2c", 0, 0, 0.5], ["Pb", "4i", 0.3337, 0, 0.1677], ["Sn", "4i", 0.3324, 0, 0.6658], ["Se", "4i", 0.1678, 0, 0.0899], ["Se", "4i", 0.1689, 0, 0.5792], ["Se", "4i", 0.4973, 0, 0.748]], "relaxed_in": "r²SCAN+rVV10", "starting_structure": "a calculated one from the Alexandria database"}, "ground_state": {"method": "r²SCAN+rVV10", "program": "our DFT code", "energy_above_hull_meV_per_atom": 28, "magnetic_order": "none"}, "notes_on_the_results": {"notes": ["Part of Pb 6p lies far down, among the s bands, which pull its lower mark down to −12.5 eV, and can pull its centre too, which comes out at −4.21 eV, so neither is given as a value.", "Part of Sn 5p lies far down, among the s bands, which pull its lower mark down to −12.3 eV, and can pull its centre too, which comes out at −4.25 eV, so neither is given as a value."]}, "run_times": {"this_property": ["Our DFT code, r²SCAN+rVV10 single point with density of states, 2 runs (12 atoms, 196 k-points, 1,183-point k-mesh for the density of states): 82 to 91 s each on 16 vCPUs (Intel Xeon).", "Of these, the runs added for the analysis of the shells (methods run: r²SCAN+rVV10) used 24 vCPU-minutes.", "Of these, the runs added for the analysis of the band edges (methods run: r²SCAN+rVV10) used 22 vCPU-minutes.", "A calculation may also rest on runs that weren't added for it."]}}